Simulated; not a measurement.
{"formula": "BaMnRuP2", "space_group": "I-4m2", "property": "relaxed structure and formation energy", "method": {"name": "r²SCAN", "program": "dft", "known_error": "On magnetic metals in our tests, it missed measured formation enthalpies by 0.08 eV per atom and volumes by 2% on average. Its competing phases and elements may have used any of our builds. Put on one zero, their energies agreed within 0.13 meV per atom in nine of ten, but about one magnetic run in fifty ended in another state."}, "notes": ["A learned potential took the relaxation's first steps, and DFT finished it. No distortion of lower symmetry was looked for, except any that an order of spins or orbitals brings, so the crystal may be unstable against one.", "The hull is built from a list of measured and predicted phases of these elements, in the same method. Most of those were relaxed by a learned potential and then loosely by DFT, which in a few left the potential's cell as it was.", "In our tests the cohesive energies of 22 transition metals missed by 0.4 eV per atom on average, and a compound carries its elements' errors in proportion.", "The states at the Fermi level are averaged over about 0.1 eV.", "Our list of phases has no other structure of this formula, so none was compared.", "r²SCAN can give a metal moments that are too large, or that the real one lacks, and can choose the wrong order."], "caution": "Some of these results are doubtful; see the notes after them.", "values": {"formation_energy_eV_per_atom": -0.957, "energy_above_hull_meV_per_atom": 109, "cohesive_energy_eV_per_atom": 4.62, "band_gap_eV": 0.0, "states_at_fermi_level_per_eV_per_atom": 0.42, "unenhanced_sommerfeld_coefficient_mJ_per_K2_per_mol_of_atoms": 0.98, "density_g_per_cm3": 5.99, "volume_Å3_per_atom": 19.69, "magnetic_order": "ferromagnetic", "kind_of_order_is_decided_in_this_method": false, "net_moment_μB_per_formula_unit": 2.29, "dimensions_of_bonding": 3, "is_polar": false, "nearest_neighbours_Å": {"Mn–P": 2.34, "Ru–P": 2.34, "Ba–P": 3.37}, "neighbours": {"Ba": "8 P at 3.37 Å [BaP₈ cube]", "Mn": "4 P at 2.34 Å and 4 Ru at 2.76 Å [MnP₄ tetrahedron]", "Ru": "4 P at 2.34 Å and 4 Mn at 2.76 Å [RuP₄ tetrahedron]", "P": "2 Mn at 2.34 Å, 2 Ru at 2.34 Å and 4 Ba at 3.37 Å"}, "shortest_distances_of_other_pairs_Å": {"Ba–Mn": 3.78, "Ba–Ru": 3.78, "Ba–Ba": 3.9, "Mn–Mn": 3.9, "Ru–Ru": 3.9}, "lowest_mixture_of_other_formulas": [{"formula": "BaMn2P2", "space_group": "I4/mmm", "share_of_atoms": 0.5, "formation_energy_eV_per_atom": -1.051, "structure_is_from": "the Materials Project"}, {"formula": "BaRu2P2", "space_group": "I4/mmm", "share_of_atoms": 0.5, "formation_energy_eV_per_atom": -1.083, "structure_is_from": "the Materials Project"}], "energy_above_that_mixture_meV_per_atom": 109}, "structure": {"cell": {"a": 3.899, "c": 12.952}, "sites": [["Ba", "2a", 0, 0, 0], ["Mn", "2c", 0, 0.5, 0.25], ["Ru", "2d", 0, 0.5, 0.75], ["P", "4e", 0, 0, 0.3499]], "relaxed_in": "r²SCAN", "before_relaxation": {"source": "a calculated one from the Open Quantum Materials Database", "space_group": "I-4m2", "cell": {"a": 3.929, "c": 12.711}, "sites": [["Ba", "2a", 0, 0, 0], ["Mn", "2c", 0, 0.5, 0.25], ["Ru", "2d", 0, 0.5, 0.75], ["P", "4e", 0, 0, 0.3478]]}}, "notes_on_the_results": {"notes": ["Through its 8 P, Ba shares faces with 4 Ba, edges with 4 Ba, 4 Mn and 4 Ru, and corners with 8 Mn and 8 Ru. Through its 4 P, Mn shares edges with 4 Ba and 4 Ru, and corners with 8 Ba and 4 Mn (Mn–P–Mn 113°). Through its 4 P, Ru shares edges with 4 Ba and 4 Mn, and corners with 8 Ba and 4 Ru (Ru–P–Ru 113°).", "The formation energy is relative to bcc Ba, antiferromagnetic δ-Mn (lower in r²SCAN than its usual form), hcp Ru and black P (measured enthalpies usually start from red P or else from white P, which lies higher).", "The magnetic order is undecided, since the lowest states are too close to rank with confidence."]}, "run_times": {"relaxation_and_ground_state": ["The learned potential PET-OMat, first guess at the structure, which DFT may not use (5 atoms): 9 s on 4 vCPUs (AMD EPYC).", "r²SCAN single point, 2 runs (5 atoms, spin-polarised): 16 s (100 k-points) and 26 s (400 k-points, light settings) on 4 vCPUs (AMD EPYC).", "r²SCAN relaxation, 2 runs (5 atoms, 400 k-points): 15 s (6 steps) and 18 s (spin-polarised, 5 steps) on 4 vCPUs (AMD EPYC).", "r²SCAN relaxation, 2 runs (spin-polarised): 33 s (10 atoms, 225 k-points, 5 steps) and 65 s (20 atoms, 120 k-points, 4 steps) on 16 vCPUs (AMD EPYC).", "r²SCAN single point, 8 runs: from 8 s (5 atoms, 400 k-points, light settings) to 34 s (5 atoms, 972 k-points, spin-polarised) on 4 vCPUs (AMD EPYC), summing to 2.7 min.", "r²SCAN single point, 5 runs (spin-polarised): from 15 s (10 atoms, 288 k-points, light settings) to 64 s (20 atoms, 400 k-points) on 16 vCPUs (AMD EPYC), summing to 2.9 min.", "r²SCAN single point with band energies (5 atoms, 1,600 k-points, bands at 210 k-points, spin-polarised): 19 s on 16 vCPUs (AMD EPYC).", "Together these used 94 vCPU-minutes."]}}